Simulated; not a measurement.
{"formula": "LaRuAsO", "space_group": "P4/nmm", "property": "orbital make-up of the electronic states", "method": {"name": "r²SCAN, with Löwdin's projections of the states", "program": "our DFT code", "known_error": "In our tests on 61 crystals, our DFT code and VASP agreed within 0.05 eV on a centre and 1 point on a share nine times in ten, but another choice of orbitals often changes a share by 10 to 60% of itself, and typically moves a centre by 0.1 eV, or by 0.3 for an early metal's d and 0.7 for a metal's p."}, "notes": ["Our DFT code projects the states on free atoms' orbitals, made orthogonal by Löwdin's method, and our own script averages over energy, so counts and shares are approximate.", "A shell's centre is the mean energy of the middle 80% of its filled states, over all its element's atoms, and its marks are the means around their 10% and 90% points. Its count includes its share of the bonds, so a formally empty shell has one too.", "What a shell has below the lowest energy that is counted, as in the 2s bands of N, O and F, is left out, so its count can be short.", "Energies are from the Fermi level, and states are counted down to −12 eV, or −17 for As 4s. A shell may have gaps between its marks, so its centre is a mean and needn't be a level. Weight in a distant band can pull a mark far out, and the centre too.", "Densities of states are of both spins, and are converged to about 5%, except beside narrow peaks and in dips. Those at the Fermi level are averaged over about 0.1 eV, so beside a steep edge they take in its tail.", "The rest of the states lies in shells that aren't named, such as most elements' outer s, or in no orbital, as between the atoms. Most metals' empty p shells aren't projected on, so their neighbours' counts and shares take in part of that weight.", "The d shell of La is wide enough to take in part of the neighbours' states, so its weight in the filled states and at the Fermi level can be too high.", "The f shell of La is empty in the free atom, so its count is mixed in from other states, and its weight in the filled states and at the Fermi level depends much on the projection."], "caution": "The crystal's structure or ground state is in some doubt; see the notes after the results.", "values": {"filled_shells": {"La 5d": {"electrons_per_atom": 1.4, "centre_eV": -4.13, "lower_mark_eV": -6.1, "upper_mark_eV": -1.7}, "La 4f": {"electrons_per_atom": 0.2, "centre_eV": -3.28, "lower_mark_eV": -4.6, "upper_mark_eV": -0.9}, "Ru 4d": {"electrons_per_atom": 7.5, "centre_eV": -2.29, "lower_mark_eV": -4.9, "upper_mark_eV": -0.5}, "As 4s": {"electrons_per_atom": 1.6, "centre_eV": -11.57, "lower_mark_eV": -12.1, "upper_mark_eV": -7.7}, "As 4p": {"electrons_per_atom": 3.4, "centre_eV": -3.83, "lower_mark_eV": -5.3, "upper_mark_eV": -1.6}, "O 2p": {"electrons_per_atom": 4.7, "centre_eV": -3.97, "lower_mark_eV": -4.8, "upper_mark_eV": -3.0}}, "states_at_the_fermi_level_per_eV_per_atom": 0.21, "mean_states_per_eV_per_atom_in_ranges_from_the_fermi_level": {"−1.5 to 0 eV": 0.65, "−0.3 to 0 eV": 0.35, "0 to 0.3 eV": 0.18, "0 to 1.5 eV": 0.2}, "shares_at_the_fermi_level_percent": {"Ru 4d": 72, "As 4p": 13, "La 5d": 7, "La 4f": 1, "O 2p": 1, "the rest": 4}, "states_at_the_fermi_level_per_eV_per_atom_of_its_element": {"La 5d": 0.059, "La 4f": 0.013, "Ru 4d": 0.62, "As 4s": 0.003, "As 4p": 0.12, "O 2p": 0.011}}, "structure": {"origin_choice": 2, "cell": {"a": 4.121, "c": 8.586}, "sites": [["La", "2c", 0.25, 0.25, 0.3603], ["Ru", "2a", 0.75, 0.25, 0], ["As", "2c", 0.25, 0.25, 0.8513], ["O", "2b", 0.75, 0.25, 0.5]], "relaxed_in": "r²SCAN", "starting_structure": "a calculated one from the Alexandria database"}, "ground_state": {"method": "r²SCAN", "program": "our DFT code", "energy_above_hull_meV_per_atom": 0, "magnetic_order": "none"}, "notes_on_the_results": {"notes": ["Within 1.5 eV of the Fermi level the density of states, per eV and atom and averaged over about 0.1 eV, is highest (1.00) at −1.00 eV. It stays above half of that from −1.48 to −0.43 eV. Within 1.5 eV of the Fermi level it is lowest (0.13) at +0.45 eV.", "The remaining notes are on the crystal's structure and ground state.", "Learned potentials relaxed some other structures of this formula and put them higher, and DFT didn't calculate them, so one may still be lower."]}, "run_times": {"this_property": ["Our DFT code, r²SCAN single point with density of states (8 atoms, 324 k-points, 2,048-point k-mesh for the density of states): 14 s on 16 vCPUs (AMD EPYC)."]}}